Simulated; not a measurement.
{"material": "amorphous Ta₀.₈Al₀.₂O₂.₃ on 4H-SiC", "family": "amorphous insulators on GaN and silicon carbide", "design": {"channel": "4H-SiC", "host": "Ta", "guest": "Al", "share": 0.2, "nitrogen": 0}, "what": "one cell of amorphous Ta₀.₈Al₀.₂O₂.₃", "formula": "Al6Ta24O69", "method": "Quenched from the melt with the learned potential PET-MAD, which also gave the vibrations, and relaxed with its cell in r²SCAN (our DFT code). The gap with vibrations is from one snapshot, so its difference from the gap at rest is noisy. A gap is at Γ. It passes over one filled level for every 20 anions, and up to as many empty ones that are spread over fewer than ten atoms. The optical permittivity is from r²SCAN in VASP.", "check_against_measurements": {"summary": "Barriers for holes were compared with 18 photoemission values from three groups, mostly of simple oxides on GaN. A change of insulator within one group's values was 0.63 eV off, against 1.03 eV for predicting no change, but among the metal oxides alone it was hardly better than predicting no change. Barriers for electrons failed the same check (1.6 eV off, no better than no change), and oxynitrides, the interface's own dipole and the other properties are unchecked.", "properties": {"barrier for holes": {"bar": "missed, with an error in a change of 0.63 eV, where 0.5 was allowed and predicting no change gives 1.03", "least_change_taken_as_resolved": "0.65 eV"}}, "failed": {"barrier for electrons": "an error in a change of 1.63 eV, against a bar of 0.50 and 1.60 for predicting no change"}}, "known_limit": "Against 12 measured cases on GaN and SiC, ten of this method's conduction edges were within about 0.8 eV, as often high as low. MgO's was about 3 eV too low, and that of an oxide of Al and Ti 1.5 eV too high. So a change in the barrier for electrons between insulators was no better than predicting none.", "caveats": ["By our own rule, a cell is partly crystallised if its cations' strongest Bragg peak is over half a perfect crystal's. Glassy ones have 0.15 to 0.4 of it, and some lie between.", "The hybrid's gaps of these glasses can miss those of real films by about 2 eV either way. Silica's is 9.9 eV against a measured 8.9 (Afanas'ev and Stesmans, 2000), and MgO's barriers on GaN are 2.3 eV for holes and 0.1 for electrons, against a measured 1.2 and 2.8 (Supardan and colleagues, 2019)."], "quench_ps": 13.8, "partly_crystallised": false, "density_g_cm3": 6.814, "optical_permittivity_zz": 3.985, "gap_ev": {"r2scan": 3.889, "hse06": 4.97, "dielectric_dependent_pbe0": 5.749, "dielectric_dependent_pbe0_with_vibrations": 5.852}, "cations": {"Al": {"anions_around": 4.333, "median_bond_angstrom": 1.77}, "Ta": {"anions_around": 5.833, "median_bond_angstrom": 1.978}}, "largest_force_left_ev_angstrom": 0.632, "structure_from_learned_potential": {"lattice_angstrom": [[11.227, 0.0, 0.0], [0.0, 11.227, 0.0], [0.0, 0.0, 11.227]], "sites_fractional": [["O", 0.3535, 0.4588, 0.7061], ["Ta", 0.9098, 0.2751, 0.2302], ["Ta", 0.6251, 0.1649, 0.6305], ["Ta", 0.6918, 0.5003, 0.2273], ["O", 0.6679, 0.1982, 0.7991], ["O", 0.6685, 0.7873, 0.7679], ["O", 0.0949, 0.7889, 0.9139], ["Ta", 0.7938, 0.8727, 0.6539], ["Al", 0.0957, 0.6352, 0.922], ["O", 0.0738, 0.7333, 0.2467], ["O", 0.1463, 0.1799, 0.9992], ["O", 0.8355, 0.0985, 0.3625], ["Ta", 0.1727, 0.1876, 0.3885], ["Ta", 0.2676, 0.192, 0.8899], ["O", 0.1782, 0.3263, 0.5077], ["O", 0.7486, 0.0042, 0.9059], ["O", 0.5726, 0.1167, 0.4706], ["O", 0.4066, 0.1296, 0.9607], ["Ta", 0.4324, 0.0572, 0.4047], ["O", 0.2517, 0.0399, 0.3453], ["Ta", 0.3386, 0.332, 0.5975], ["Al", 0.8093, 0.665, 0.4349], ["O", 0.0462, 0.1229, 0.4886], ["O", 0.6952, 0.0019, 0.6512], ["O", 0.0866, 0.5831, 0.0675], ["O", 0.9907, 0.0234, 0.9341], ["O", 0.4763, 0.0787, 0.2455], ["O", 0.112, 0.4992, 0.3322], ["O", 0.3238, 0.7677, 0.2011], ["Ta", 0.0199, 0.5695, 0.216], ["O", 0.9802, 0.4057, 0.6471], ["O", 0.8465, 0.5813, 0.228], ["Ta", 0.8833, 0.4503, 0.7742], ["O", 0.4491, 0.5918, 0.0129], ["O", 0.7558, 0.3418, 0.2401], ["O", 0.3222, 0.3565, 0.9234], ["O", 0.6402, 0.744, 0.0018], ["Ta", 0.1932, 0.8442, 0.2711], ["O", 0.2364, 0.012, 0.8342], ["O", 0.7457, 0.5649, 0.8545], ["O", 0.406, 0.6684, 0.422], ["O", 0.8651, 0.3059, 0.8638], ["Ta", 0.3656, 0.9516, 0.7284], ["O", 0.4483, 0.9007, 0.4419], ["O", 0.9824, 0.3989, 0.1617], ["O", 0.3342, 0.517, 0.2041], ["Al", 0.8964, 0.1879, 0.4831], ["O", 0.4461, 0.2873, 0.142], ["O", 0.042, 0.0363, 0.6888], ["Al", 0.6151, 0.5933, 0.9597], ["O", 0.9505, 0.3095, 0.3962], ["O", 0.8018, 0.7999, 0.3516], ["Ta", 0.0628, 0.4797, 0.5046], ["O", 0.3419, 0.1948, 0.4666], ["O", 0.9018, 0.9193, 0.5327], ["O", 0.1093, 0.8278, 0.6679], ["O", 0.2174, 0.8203, 0.442], ["O", 0.5028, 0.2884, 0.621], ["O", 0.2602, 0.9993, 0.5902], ["Ta", 0.8886, 0.9394, 0.3346], ["O", 0.7532, 0.7208, 0.5777], ["O", 0.0547, 0.1591, 0.2423], ["O", 0.2349, 0.2939, 0.2718], ["O", 0.3797, 0.8023, 0.6565], ["O", 0.5324, 0.5695, 0.8184], ["Ta", 0.0365, 0.062, 0.0921], ["Ta", 0.37, 0.5099, 0.8696], ["Ta", 0.7738, 0.1705, 0.9263], ["O", 0.5495, 0.5727, 0.5892], ["O", 0.4658, 0.8923, 0.8614], ["Al", 0.357, 0.7882, 0.504], ["O", 0.1555, 0.955, 0.1408], ["O", 0.8988, 0.8579, 0.7792], ["Ta", 0.6645, 0.6167, 0.7065], ["O", 0.2403, 0.6016, 0.8722], ["Ta", 0.0576, 0.9175, 0.815], ["O", 0.9897, 0.5543, 0.8411], ["Ta", 0.5127, 0.1358, 0.0903], ["O", 0.9181, 0.9564, 0.1714], ["O", 0.5714, 0.9797, 0.0557], ["Ta", 0.3794, 0.3775, 0.267], ["O", 0.5515, 0.6218, 0.2437], ["O", 0.2677, 0.2355, 0.7253], ["O", 0.6638, 0.4928, 0.0672], ["O", 0.5503, 0.4125, 0.311], ["O", 0.4761, 0.0622, 0.6869], ["O", 0.0501, 0.926, 0.3724], ["Ta", 0.1029, 0.9485, 0.553], ["O", 0.693, 0.565, 0.4022], ["O", 0.9416, 0.593, 0.4627], ["O", 0.1686, 0.5683, 0.5734], ["Ta", 0.6195, 0.8838, 0.9215], ["Ta", 0.5171, 0.5516, 0.4265], ["Al", 0.4177, 0.6445, 0.161], ["O", 0.7763, 0.2162, 0.5775], ["O", 0.6565, 0.208, 0.0395], ["O", 0.3864, 0.4287, 0.4467], ["O", 0.7686, 0.4968, 0.6515], ["O", 0.8869, 0.1763, 0.0815]]}, "structure_after_r2scan": {"lattice_angstrom": [[10.742, -0.066, 0.134], [-0.066, 11.126, -0.08], [0.134, -0.08, 11.438]], "sites_fractional": [["O", 0.3424, 0.4592, 0.706], ["Ta", 0.9304, 0.2887, 0.2154], ["Ta", 0.6258, 0.1575, 0.6402], ["Ta", 0.6944, 0.5059, 0.2152], ["O", 0.6798, 0.1906, 0.7991], ["O", 0.6668, 0.7899, 0.7576], ["O", 0.08, 0.8043, 0.9361], ["Ta", 0.8192, 0.8668, 0.6537], ["Al", 0.0922, 0.6491, 0.9593], ["O", 0.0407, 0.782, 0.2742], ["O", 0.147, 0.174, 0.999], ["O", 0.8362, 0.0523, 0.3954], ["Ta", 0.1533, 0.1637, 0.3738], ["Ta", 0.2715, 0.1892, 0.8886], ["O", 0.172, 0.3739, 0.5371], ["O", 0.7329, 0.9944, 0.9], ["O", 0.5644, 0.0907, 0.4911], ["O", 0.416, 0.1355, 0.9526], ["Ta", 0.4354, 0.0493, 0.3967], ["O", 0.2707, 0.0399, 0.298], ["Ta", 0.3305, 0.3281, 0.603], ["Al", 0.8066, 0.6652, 0.4339], ["O", 0.0572, 0.1318, 0.5243], ["O", 0.7183, 0.9953, 0.6416], ["O", 0.1094, 0.6285, 0.1079], ["O", 0.9638, 0.0414, 0.9185], ["O", 0.5236, 0.0799, 0.2552], ["O", 0.1497, 0.5405, 0.3504], ["O", 0.3178, 0.7635, 0.2013], ["Ta", 0.0301, 0.5952, 0.2488], ["O", 0.0004, 0.4963, 0.6675], ["O", 0.8496, 0.5925, 0.219], ["Ta", 0.8878, 0.468, 0.7947], ["O", 0.4446, 0.588, 0.0106], ["O", 0.772, 0.3483, 0.2395], ["O", 0.312, 0.3615, 0.9191], ["O", 0.6368, 0.743, 0.9924], ["Ta", 0.2049, 0.8685, 0.2709], ["O", 0.2182, 0.018, 0.8295], ["O", 0.7502, 0.5755, 0.8516], ["O", 0.3968, 0.6568, 0.409], ["O", 0.8767, 0.308, 0.8528], ["Ta", 0.3534, 0.9363, 0.7224], ["O", 0.4162, 0.8871, 0.4099], ["O", 0.0143, 0.4245, 0.1829], ["O", 0.3348, 0.502, 0.1983], ["Al", 0.8943, 0.1705, 0.4846], ["O", 0.4113, 0.2546, 0.1517], ["O", 0.9698, 0.9947, 0.6788], ["Al", 0.614, 0.5894, 0.9552], ["O", 0.9692, 0.2654, 0.38], ["O", 0.7822, 0.793, 0.348], ["Ta", 0.0976, 0.5294, 0.5209], ["O", 0.3217, 0.1876, 0.452], ["O", 0.9363, 0.8574, 0.5118], ["O", 0.149, 0.851, 0.69], ["O", 0.191, 0.8275, 0.4427], ["O", 0.5032, 0.2793, 0.6243], ["O", 0.2641, 0.0071, 0.5776], ["Ta", 0.8995, 0.9125, 0.3276], ["O", 0.7615, 0.7121, 0.5782], ["O", 0.0638, 0.154, 0.2163], ["O", 0.2046, 0.3072, 0.3016], ["O", 0.3954, 0.8027, 0.6324], ["O", 0.5299, 0.5661, 0.8152], ["Ta", 0.0308, 0.054, 0.0809], ["Ta", 0.3589, 0.5149, 0.8675], ["Ta", 0.7935, 0.1571, 0.9176], ["O", 0.5428, 0.5707, 0.582], ["O", 0.4339, 0.8636, 0.8561], ["Al", 0.3302, 0.7668, 0.4983], ["O", 0.1512, 0.945, 0.127], ["O", 0.905, 0.8116, 0.7855], ["Ta", 0.662, 0.6113, 0.6964], ["O", 0.2294, 0.6154, 0.8795], ["Ta", 0.0493, 0.911, 0.8201], ["O", 0.9838, 0.5475, 0.9041], ["Ta", 0.5182, 0.1229, 0.0923], ["O", 0.904, 0.9633, 0.168], ["O", 0.5402, 0.9634, 0.0469], ["Ta", 0.3685, 0.3647, 0.2701], ["O", 0.5554, 0.6225, 0.2344], ["O", 0.2627, 0.2303, 0.7241], ["O", 0.6691, 0.4882, 0.0577], ["O", 0.5475, 0.4094, 0.2951], ["O", 0.4787, 0.0484, 0.7086], ["O", 0.0703, 0.9882, 0.3705], ["Ta", 0.098, 0.953, 0.5531], ["O", 0.6963, 0.5556, 0.3972], ["O", 0.9517, 0.5981, 0.4334], ["O", 0.209, 0.638, 0.5649], ["Ta", 0.6001, 0.8731, 0.9067], ["Ta", 0.5143, 0.5437, 0.4211], ["Al", 0.4125, 0.6369, 0.1593], ["O", 0.7748, 0.2212, 0.574], ["O", 0.6664, 0.1908, 0.0353], ["O", 0.3927, 0.4142, 0.4477], ["O", 0.763, 0.4819, 0.6622], ["O", 0.8976, 0.1941, 0.0726]]}, "run_times": ["r²SCAN and HSE06 on the channel's crystal in our DFT code (8 atoms): 8 s on 16 vCPUs (Intel Xeon).", "melt, quench and vibrations of the glass with PET-MAD, 6 runs (99 atoms): 953 to 1,958 s each on 4 vCPUs (AMD EPYC, Intel Xeon).", "r²SCAN relaxation of the glass in our DFT code, 6 runs (99 atoms): 158 to 726 s each on 16 vCPUs (AMD EPYC, Intel Xeon).", "levels of the glass in our DFT code, once with HSE06 and twice with dielectric-dependent PBE0, 6 runs (99 atoms): 234 to 569 s each on 16 vCPUs (AMD EPYC, Intel Xeon).", "melt and quench of the insulator on the channel with PET-MAD, 10 runs (279 atoms): 725 to 3,157 s each on 16 vCPUs (AMD EPYC, Intel Xeon).", "r²SCAN relaxation of the stack in our DFT code, 10 runs (375 atoms): 165 to 939 s each on 16 vCPUs (AMD EPYC, Intel Xeon)."]}